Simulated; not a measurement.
{"material": "amorphous SiO₂/largely crystalline HfO₂ with an oxide layer of Pa", "family": "dipole layers between amorphous silica and largely crystalline hafnia", "design": {"dopant": "Pa", "codopant": null, "share": 50}, "added_cations_1e14_per_cm2": {"Pa": 7.26}, "method": "Learned potentials made this structure. NEP89 quenched the two films, and PET-MAD relaxed them, and then, with every mass set to 25 u, melted the middle of the stack at 5000 K, held it at 3200 K for 4.5 ps, cooled it to 1400 K in 9 ps and then to 100 K, and relaxed it. r²SCAN at 500 eV (PAW, Γ point, dipole correction) then relaxed it for up to 12 steps, towards 0.12 eV/Å. Atoms tagged 0 stayed where the potentials put them, and those tagged 2 moved as one body. The undoped stacks' and crystalline oxides' values were calculated beforehand in the DFT code, with the same PAW files. A threshold shift is the vacuum step of a blank, which is the same stack with a layer of HfO₂, less this stack's.", "check_against_measurements": "This method missed its check: for six elements, differences between mean shifts were 0.32 V off, where 0.25 was allowed and predicting no change gives 0.44. That supports a large change's direction, and not its size. The other quantities are unchecked. No measured shift was compared for Pa.", "limits": "There is no silicon channel, gate metal or fixed charge, and the layer was put at the interface by hand. The potentials have no explicit long-range electrostatics. PET-MAD's energies favour large dipoles more than r²SCAN's do, so it probably exaggerates differences between layers. The slab's free faces can set its gap. The melt's height is fixed by an assumed volume for each oxide, which the added thickness mostly repeats.", "note": "This is one small glass. Its step scatters from glass to glass by 0.6 to 1.2 V, depending on the layer, so only the mean of many is a prediction. A state's shares are as the DFT code divides it among the atoms, and another division would give other shares.", "zero_of_the_shifts": "The blank only adds HfO₂ to HfO₂, which should shift nothing, yet its vacuum step lies 0.26 ± 0.05 V from that of the stack with no layer, for an unknown cause. So the zero of these shifts is unsure by about that much, and those from the blank were mostly more negative than the measured ones.", "threshold_shift_of_all_cells_V": {"mean": -0.263, "standard_error": 0.056, "cells": 127, "mean_from_the_stack_with_no_layer": 0.001}, "r2SCAN": {"vacuum_step_hafnia_less_silica_eV": -1.263, "slab_gap_eV": 2.996, "highest_filled_state_shares": {"O": 0.94, "Si": 0.0, "Hf": 0.05, "Pa": 0.02}, "lowest_empty_state_shares": {"O": 0.12, "Si": 0.0, "Hf": 0.0, "Pa": 0.87}, "threshold_shift_V": 0.716, "largest_force_left_eV_per_angstrom": 0.056, "dopants": {"Pa": {"effective_coordination_number": 5.72, "oxygen_bond_angstrom": 2.201, "share_of_its_oxygens_on_Si": 0.28, "share_of_its_oxygens_on_Hf": 0.61}}, "Si_O_Si_bridges": 42, "oxygens_on_one_Si": 12, "O_O_bonds": 0}, "structure_from_the_learned_potentials": {"cell_angstrom": [10.5, 10.5, 30.0], "elements": "O O Si Si O O O O O Si O O O Si Si Si O O Si O Si O O Si O Si O Si O O O O O O O Si Si O Si O Si Si Si O O O Si Si O Si O O O O Si O O Si O O O O O O Si O O O O O Si O Hf O O O O Hf Hf Hf O O O O O Hf O Hf O Hf O O O O Hf Hf O O Hf O O O Hf Hf Hf O O O O Hf O O Hf O O Hf Hf O O O O O O O O Hf O Hf O O O O Hf O O O Hf Hf O Hf O O Hf O O Pa O Pa O O O O O O O Pa O O O O O O O Pa Pa O O Pa O Pa Pa O", "tags": "0101110001010011111010110011101101100000001000010100000110111011010100112212122211112121211122221212111212221122211211221221111211121221222112121111111111111111111111111111", "positions_angstrom": [[4.548, 9.423, 6.397], [9.804, 3.445, 9.474], [1.286, 8.733, 9.006], [0.354, 2.274, 9.949], [4.764, 0.901, 13.245], [3.534, 1.303, 11.008], [8.358, 1.677, 8.567], [8.595, 7.397, 7.86], [8.01, 4.345, 7.672], [3.844, 6.278, 10.366], [7.079, 8.586, 5.907], [10.187, 1.045, 10.805], [4.397, 6.359, 8.784], [4.321, 5.8, 7.287], [1.33, 8.986, 13.37], [3.267, 0.928, 12.595], [9.283, 9.039, 10.144], [0.297, 5.279, 15.608], [8.712, 5.7, 11.602], [0.946, 1.65, 8.549], [9.356, 7.584, 9.31], [2.76, 8.645, 8.318], [5.897, 1.171, 9.782], [5.534, 2.171, 13.954], [8.089, 6.135, 5.681], [7.242, 4.876, 6.328], [7.016, 1.689, 14.385], [4.497, 2.014, 9.891], [2.667, 9.892, 12.864], [6.336, 0.711, 5.425], [3.767, 7.776, 10.97], [2.432, 5.488, 10.666], [6.229, 2.314, 7.464], [5.593, 6.331, 14.512], [5.57, 3.446, 12.932], [0.662, 1.818, 6.938], [0.393, 9.435, 6.331], [3.767, 2.085, 8.399], [6.037, 2.273, 5.867], [2.039, 2.406, 6.362], [8.977, 3.139, 8.136], [6.831, 1.205, 8.465], [10.37, 9.941, 10.975], [0.237, 0.528, 6.032], [6.647, 10.227, 7.844], [4.456, 2.57, 5.726], [3.451, 2.866, 6.981], [9.31, 5.53, 16.29], [1.895, 8.942, 5.889], [1.297, 4.633, 11.536], [9.952, 2.892, 6.853], [6.951, 3.549, 5.355], [3.434, 4.455, 7.264], [9.718, 8.455, 5.738], [8.378, 7.651, 6.273], [1.672, 4.515, 13.102], [1.368, 3.131, 10.856], [3.227, 8.516, 6.744], [0.014, 9.503, 12.54], [9.949, 2.57, 14.835], [2.276, 1.852, 13.43], [3.613, 6.975, 6.417], [4.657, 2.648, 15.247], [5.083, 3.469, 10.362], [6.135, 9.835, 6.346], [8.58, 6.536, 10.221], [0.512, 7.299, 9.182], [10.238, 5.119, 11.549], [0.296, 9.447, 7.944], [5.799, 5.492, 6.721], [5.838, 4.289, 11.578], [1.341, 9.576, 10.358], [1.437, 0.163, 23.115], [5.272, 8.917, 22.636], [4.236, 4.0, 17.692], [0.069, 0.166, 24.588], [1.294, 7.546, 20.695], [9.274, 1.912, 24.215], [1.436, 7.163, 23.114], [9.274, 8.911, 24.218], [3.875, 0.247, 16.677], [9.07, 4.671, 17.618], [0.778, 9.48, 18.65], [8.606, 9.155, 18.299], [5.317, 7.166, 24.594], [7.386, 7.354, 18.888], [8.129, 0.162, 24.644], [7.769, 3.594, 18.659], [2.549, 1.913, 22.832], [2.335, 3.494, 18.997], [1.13, 0.139, 20.993], [6.346, 3.638, 21.045], [0.07, 7.166, 24.589], [8.129, 3.663, 24.642], [4.021, 8.911, 24.219], [6.686, 7.163, 23.12], [6.193, 2.055, 19.013], [0.022, 5.418, 22.631], [4.864, 8.912, 20.546], [7.797, 1.913, 22.832], [6.448, 0.396, 17.063], [9.254, 7.15, 16.581], [10.191, 9.014, 16.773], [1.437, 3.663, 23.115], [5.272, 5.336, 20.554], [8.128, 7.162, 24.645], [5.317, 0.165, 24.593], [7.798, 5.414, 22.831], [3.669, 1.742, 18.855], [4.95, 1.987, 20.593], [7.8, 8.912, 22.832], [5.318, 3.665, 24.594], [4.021, 5.412, 24.22], [10.34, 0.483, 16.499], [1.336, 3.418, 20.91], [4.022, 1.912, 24.221], [7.44, 0.287, 19.012], [3.91, 3.824, 20.372], [0.022, 8.917, 22.632], [5.271, 5.418, 22.637], [6.505, 7.333, 16.928], [0.069, 3.664, 24.587], [2.876, 3.664, 24.642], [3.977, 6.948, 20.273], [8.511, 1.752, 18.001], [10.352, 2.071, 20.547], [6.33, 8.169, 12.531], [6.686, 0.162, 23.121], [6.349, 0.186, 20.886], [8.936, 3.328, 20.205], [1.064, 1.822, 18.95], [2.877, 0.162, 24.643], [2.364, 7.161, 18.981], [0.022, 1.918, 22.63], [2.55, 8.913, 22.828], [6.597, 3.41, 16.808], [9.273, 5.413, 24.217], [6.685, 3.663, 23.12], [5.27, 1.918, 22.636], [2.319, 0.214, 19.321], [8.626, 9.399, 15.356], [2.876, 7.162, 24.642], [4.99, 1.956, 17.177], [2.549, 5.413, 22.83], [1.951, 2.978, 16.796], [4.931, 9.0, 16.733], [6.128, 9.006, 18.96], [1.551, 3.287, 14.905], [8.566, 6.654, 12.908], [4.971, 5.688, 11.468], [3.203, 5.061, 15.237], [3.844, 6.817, 17.193], [6.547, 5.412, 18.902], [7.435, 4.631, 11.509], [0.86, 8.852, 14.931], [8.611, 1.264, 15.753], [1.999, 7.496, 13.178], [9.029, 0.311, 20.373], [3.485, 9.033, 18.864], [9.03, 7.179, 19.956], [5.974, 9.02, 14.88], [1.281, 7.618, 17.21], [1.846, 5.336, 18.648], [7.587, 7.544, 14.62], [10.1, 8.894, 20.394], [3.57, 8.276, 15.047], [6.427, 7.245, 20.868], [4.484, 7.993, 13.0], [3.793, 0.168, 20.818], [2.052, 6.777, 15.46], [5.262, 5.167, 16.332], [8.015, 5.437, 15.306]]}, "structure_after_r2SCAN": {"cell_angstrom": [10.5, 10.5, 30.0], "elements": "O O Si Si O O O O O Si O O O Si Si Si O O Si O Si O O Si O Si O Si O O O O O O O Si Si O Si O Si Si Si O O O Si Si O Si O O O O Si O O Si O O O O O O Si O O O O O Si O Hf O O O O Hf Hf Hf O O O O O Hf O Hf O Hf O O O O Hf Hf O O Hf O O O Hf Hf Hf O O O O Hf O O Hf O O Hf Hf O O O O O O O O Hf O Hf O O O O Hf O O O Hf Hf O Hf O O Hf O O Pa O Pa O O O O O O O Pa O O O O O O O Pa Pa O O Pa O Pa Pa O", "tags": "0101110001010011111010110011101101100000001000010100000110111011010100112212122211112121211122221212111212221122211211221221111211121221222112121111111111111111111111111111", "positions_angstrom": [[4.548, 9.423, 6.397], [9.807, 3.462, 9.465], [1.286, 8.733, 9.006], [0.383, 2.32, 9.928], [4.842, 0.885, 13.097], [3.563, 1.443, 10.946], [8.358, 1.677, 8.567], [8.595, 7.397, 7.86], [8.01, 4.345, 7.672], [3.938, 6.352, 10.362], [7.079, 8.586, 5.907], [10.215, 1.111, 10.814], [4.397, 6.359, 8.784], [4.321, 5.8, 7.287], [1.444, 9.031, 13.182], [3.321, 0.976, 12.486], [9.288, 9.087, 10.105], [0.433, 5.35, 15.419], [8.831, 5.709, 11.53], [0.946, 1.65, 8.549], [9.364, 7.62, 9.29], [2.76, 8.645, 8.318], [5.912, 1.177, 9.79], [5.667, 2.178, 13.725], [8.089, 6.135, 5.681], [7.242, 4.876, 6.328], [7.168, 1.722, 14.065], [4.556, 2.09, 9.834], [2.75, 9.936, 12.663], [6.336, 0.711, 5.425], [3.938, 7.855, 10.966], [2.521, 5.571, 10.607], [6.229, 2.314, 7.464], [5.769, 6.559, 14.252], [5.617, 3.431, 12.703], [0.662, 1.818, 6.938], [0.393, 9.435, 6.331], [3.767, 2.085, 8.399], [6.037, 2.273, 5.867], [2.039, 2.406, 6.362], [8.977, 3.139, 8.136], [6.831, 1.205, 8.465], [10.375, 10.002, 10.917], [0.237, 0.528, 6.032], [6.647, 10.227, 7.844], [4.456, 2.57, 5.726], [3.451, 2.866, 6.981], [9.449, 5.664, 16.075], [1.895, 8.942, 5.889], [1.404, 4.687, 11.433], [9.952, 2.892, 6.853], [6.951, 3.549, 5.355], [3.434, 4.455, 7.264], [9.718, 8.455, 5.738], [8.378, 7.651, 6.273], [1.8, 4.571, 12.993], [1.454, 3.187, 10.758], [3.227, 8.516, 6.744], [0.064, 9.535, 12.466], [10.018, 2.746, 14.657], [2.339, 1.863, 13.357], [3.613, 6.975, 6.417], [4.834, 2.706, 15.016], [5.209, 3.556, 10.169], [6.135, 9.835, 6.346], [8.587, 6.573, 10.196], [0.512, 7.299, 9.182], [10.35, 5.148, 11.417], [0.296, 9.447, 7.944], [5.799, 5.492, 6.721], [5.95, 4.34, 11.417], [1.349, 9.634, 10.312], [1.71, 0.319, 22.769], [5.544, 9.074, 22.29], [4.477, 4.127, 17.418], [0.341, 0.323, 24.242], [1.512, 7.702, 20.394], [9.546, 2.069, 23.869], [1.709, 7.32, 22.768], [9.546, 9.068, 23.872], [4.018, 0.372, 16.551], [9.193, 4.946, 17.483], [1.052, 9.568, 18.359], [8.851, 9.29, 18.049], [5.59, 7.322, 24.248], [7.632, 7.475, 18.569], [8.401, 0.319, 24.298], [7.915, 3.745, 18.477], [2.821, 2.069, 22.485], [2.552, 3.651, 18.706], [1.387, 0.268, 20.649], [6.634, 3.822, 20.636], [0.342, 7.322, 24.242], [8.401, 3.82, 24.296], [4.294, 9.068, 23.873], [6.958, 7.32, 22.774], [6.396, 2.16, 18.727], [0.294, 5.575, 22.285], [5.113, 9.049, 20.231], [8.069, 2.07, 22.486], [6.626, 0.515, 16.765], [9.424, 7.312, 16.223], [10.426, 9.158, 16.508], [1.709, 3.82, 22.768], [5.468, 5.502, 20.226], [8.401, 7.319, 24.299], [5.59, 0.321, 24.247], [8.07, 5.57, 22.485], [3.874, 1.935, 18.596], [5.155, 2.15, 20.288], [8.072, 9.069, 22.486], [5.59, 3.821, 24.248], [4.293, 5.569, 23.874], [10.497, 0.626, 16.229], [1.566, 3.564, 20.574], [4.294, 2.068, 23.875], [7.668, 0.416, 18.734], [4.145, 3.979, 20.096], [0.295, 9.074, 22.286], [5.543, 5.574, 22.291], [6.715, 7.504, 16.604], [0.341, 3.821, 24.24], [3.149, 3.82, 24.296], [4.194, 7.108, 19.985], [8.677, 1.918, 17.714], [10.593, 2.194, 20.218], [6.705, 8.249, 12.396], [6.959, 0.318, 22.775], [6.605, 0.307, 20.569], [9.196, 3.47, 19.901], [1.289, 1.936, 18.632], [3.149, 0.319, 24.297], [2.571, 7.333, 18.691], [0.294, 2.074, 22.283], [2.823, 9.07, 22.482], [6.796, 3.54, 16.535], [9.546, 5.569, 23.87], [6.958, 3.82, 22.774], [5.543, 2.075, 22.29], [2.579, 0.363, 18.97], [8.789, 9.571, 15.135], [3.148, 7.319, 24.295], [5.178, 2.095, 16.927], [2.821, 5.57, 22.484], [2.167, 3.16, 16.611], [5.098, 9.124, 16.506], [6.353, 9.131, 18.623], [1.601, 3.347, 14.75], [8.824, 6.662, 12.84], [5.101, 5.736, 11.385], [3.395, 5.166, 15.067], [4.078, 6.983, 16.894], [6.683, 5.587, 18.532], [7.556, 4.641, 11.458], [1.079, 8.984, 14.768], [8.716, 1.353, 15.521], [2.008, 7.512, 13.028], [9.27, 0.467, 20.061], [3.738, 9.15, 18.557], [9.25, 7.343, 19.677], [6.112, 9.179, 14.622], [1.454, 7.689, 16.921], [2.114, 5.504, 18.374], [7.799, 7.687, 14.408], [10.342, 9.053, 20.09], [3.746, 8.435, 14.788], [6.67, 7.39, 20.524], [4.835, 8.252, 12.894], [4.047, 0.313, 20.474], [2.241, 6.847, 15.191], [5.51, 5.301, 16.093], [8.095, 5.551, 15.164]]}, "run_times": ["melt and quench of 2 cells with the learned potential PET-MAD, 64 runs (172 atoms): 2,159 to 5,336 s each on 4 vCPUs (AMD EPYC, Intel Xeon).", "r²SCAN relaxation, 128 runs (172 atoms): 265 to 5,356 s each on 16 vCPUs (AMD EPYC, Intel Xeon).", "HSE06 single point, 4 runs (172 atoms): 489 to 1,378 s each on 16 vCPUs (AMD EPYC, Intel Xeon)."]}